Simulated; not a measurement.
{"defect": "Ge in place of Si", "place": "2.4 Å into the amorphous SiO₂ from interface 2, strained Si₀.₇₅Ge₀.₂₅(110) under SiO₂", "stack": "SiO₂ on strained Si₀.₇₅Ge₀.₂₅(110)", "series": ["Ge on the Si site of amorphous SiO₂ in a stack of SiO₂ on strained Si₀.₇₅Ge₀.₂₅(110), by its depth at interface 2, strained Si₀.₇₅Ge₀.₂₅(110) under SiO₂"], "model": "The clean cell has 231 atoms and is 10.9 × 11.5 Å in the plane. It repeats 19 Å of Si₀.₇₅Ge₀.₂₅ and 12 Å of amorphous SiO₂, with no vacuum. In the plane the Si₀.₇₅Ge₀.₂₅ has r²SCAN's lattice constant of Si (a = 5.444 Å). The alloy has its share of Ge in each plane, at random, but its atoms that bond to the film's anions are all Si, and so are those that bear H. Its band edges are those of a 16-atom cell, which in r²SCAN lay within 0.06 eV (about 10% of the gap) of the mean of six random 64-atom ones. The film is one small, fully bonded network of about 2.3 g/cm³, which stands in for the glass. The channel's atoms with one, two and three bonds to O number 10, 1 and 0 at interface 1, and 10, 0 and 0 at interface 2. The cell has the bonds of a model of SiO₂ on Si(110). That is one of 48 networks that were annealed by switching bonds under a model of springs, with six H atoms on chosen sorts of site. The learned potential PET-MAD relaxed the lowest, and r²SCAN chose among eight for a low energy, a clean gap, a small field in the channel and a usual density. The cell was aged until 47 anneals and pushes with PET-MAD proposed nothing that r²SCAN put 0.01 eV lower. r²SCAN then relaxed its atoms and its period. A real interface has many local structures, and this is only one.", "method": "Plane-wave PAW DFT in our DFT code, with waves that fade out about a cutoff of 510 eV and end at 561, the one k-point (¼, ¼, ¼) and 0.01 eV of Gaussian smearing. The meta-GGA r²SCAN and the screened hybrid HSE06 each relaxed all the atoms, at a fixed lattice. The learned potential PET-MAD, which knows no charge, relaxed 48 starts near this site and proposed 11 forms. Rough neutral single points, and then the relaxed states' orbitals, suggested which charges could be stable with the Fermi level between about -1.6 and 2.5 eV on HSE06's scale below. No charge past ±4 was tried, nor past ±2 in a cell that differs from the clean one only by an O atom or an added H. r²SCAN relaxed the likeliest forms, and some that were built by rule, with the charge 0, −1 or −2. In each charge that it held, it also relaxed any new form among the lowest two that another learned potential found from those forms and 32 or more distortions. That search had two rounds, whose starts and forms are counted together, repeats included. The second had more and other distortions, and handed up to twice as many forms to r²SCAN. HSE06 relaxed the lowest of them and further starts, with the charge 0 or −1. Each charge's lowest state was then solved again, in every functional, with a free spin and a search for lower electronic states. A charge counts only if it stays at the defect. Its periodic images are removed by this study's own solution of Komsa and Pasquarello's model, with a Gaussian charge and a fitted dipole between layers of calculated permittivity, lined up at the far atoms. As a check, HSE06 relaxed each state again in a cell of twice the area, without that search. A layer's band edges are calculated apart, in the same functional on a k-mesh, and lined up by the potential at its inner atoms. They are the bulk material's, and lack a thin layer's confinement, though a monolayer's are those of the lone sheet. A crystal's have r²SCAN's shift from spin–orbit coupling, which nothing else has, and a glass's lie in the tails of its bands. No energy has vibrations or temperature.", "known_errors": "Against 10 measured levels of dangling bonds at Si and SiC under SiO₂, HSE06 was 0.58 eV off on average (28% of the gap). That failed our check, as it did no better between like cases than predicting no change. On Si its +1/0 levels were on average 0.31 eV too low (28%), and its 0/−1 levels 0.13 eV too high (12%). On SiC those of a C adatom over a second-layer C, which may not be the measured centre, were 2.01 eV too high (62%). Against 46 measured levels of main-group defects in bulk crystals, placed in the middle of such stacks' channels, HSE06 gave a value for 43, and was 0.13 eV off on average (7% of the gap). That missed our marks, but beat predicting no change between like cases. Against 24 measured levels of transition metals placed likewise, HSE06 was 0.18 eV off on average (13% of the gap). That passed our check. Against 9 measured levels in insulators, which are less surely assigned, HSE06 gave a value for 7, and was 0.54 eV off on average (8% of the insulator's calculated gap), mostly too low. That missed our marks, but beat predicting no change between like cases. Against 36 measured valence offsets at insulators, HSE06 was 0.73 eV off on average (36% of their size), mostly too low. That missed our marks, but beat predicting no change between like cases. HSE06's isotropic hyperfine couplings were a median of 22% from 9 measured ones. That missed our marks, but beat predicting no change between like cases. A 4×4 k-mesh moved r²SCAN's formation energies of seven defects by up to 0.03 eV (about 1%) in a stack on Si that is 12 Å wide, and a Si vacancy's by 0.18 eV (about 5%) in one of 11 Å. The search for forms had one round unless the method says two, and it can miss a lower one, above all in a glass. After one round, a harder search put some charge over 0.1 eV lower in r²SCAN in 18 of 70 random defects, by 0.55 eV on average (19% of those formation energies) and up to 1.3. After two, a third round did so in 8 of 50 others, by 0.47 eV on average (23% of those formation energies) and up to 1.0. A state with fewer than two unpaired electrons had our DFT code's light search for lower electronic states, and its standard one lowered none of 180 such states. In 139 defects, VASP's r²SCAN levels on the same structures differed by 0.02 eV on average (0.8% of the first layer's HSE06 gap).", "notes": ["None of the other charges that were tried gave HSE06 a deep level in that range. This cell can't show a shallow level.", "The defect may have further levels in its own layer's wider gap, since a charge whose orbital lies in the bands of Si₀.₇₅Ge₀.₂₅ can't be kept on it here."], "conventions": "Edges, levels and orbitals count from each functional's own valence edge of Si₀.₇₅Ge₀.₂₅, where that layer comes nearest to the defect. A formation energy has the Fermi level there, and exchanges atoms with Ge and Si. A solid element has its r²SCAN structure, a dense k-mesh, and no spin unless it's Cr, Mn, Fe, Co or Ni. Atoms keep their numbers in the clean stack. The near atoms' places count from the defect's centre, with z across the layers. Each is at its periodic image nearest that, so a bond may cross the cell's edge. An IAO charge is an atom's charge in our DFT code's intrinsic atomic orbitals.", "the_site_in_the_clean_stack_in_HSE06": {"atoms": [{"atom": "Si148", "bonds_angstrom": ["O 1.598", "O 1.609", "O 1.615", "O 1.616"], "bond_angles_degrees": [105.0, 108.6, 109.4, 109.4, 111.2, 113.1], "iao_charge": 1.83}]}, "band_edges_eV": {"HSE06": {"Si₀.₇₅Ge₀.₂₅": {"valence": 0.0, "conduction": 0.9}, "amorphous SiO₂": {"valence": -3.87, "conduction": 3.61}}, "HISS": {"Si₀.₇₅Ge₀.₂₅": {"valence": 0.0, "conduction": 1.16}, "amorphous SiO₂": {"valence": -4.38, "conduction": 4.16}}, "TASK": {"Si₀.₇₅Ge₀.₂₅": {"valence": 0.0, "conduction": 0.82}, "amorphous SiO₂": {"valence": -3.62, "conduction": 4.87}}, "r²SCAN": {"Si₀.₇₅Ge₀.₂₅": {"valence": 0.0, "conduction": 0.55}, "amorphous SiO₂": {"valence": -3.26, "conduction": 3.1}}, "G₀W₀ from HSE06, in the bulk crystal, on HSE06's scale, with no like correction to the defect's levels": {"known_error": "G₀W₀'s edges aren't shown to be better than the hybrids'. It has no vertex terms or vibrations, its gap of Si is 1.41 eV, or 26% over the 1.12 measured at room temperature, and a start from r²SCAN made seven crystals' gaps 6 to 15% narrower.", "Si₀.₇₅Ge₀.₂₅": {"valence": -0.55, "conduction": 0.61}}}, "lowest held charges as the Fermi level rises through the gap of Si₀.₇₅Ge₀.₂₅": {"HSE06": ["0"], "HISS": ["0"], "TASK": ["0"], "r²SCAN": ["0"]}, "charge_states": [{"charge": "0", "formation_energy_eV": {"HSE06": 3.89, "HISS": 4.08, "r²SCAN": 3.97}, "in_HSE06": {"net_spin_moment_mu_B": 0, "atoms": [{"atom": "Ge232", "bonds_angstrom": {"O181": 1.708, "O213": 1.718, "O221": 1.728, "O195": 1.728}, "bond_angles_degrees": [103.4, 107.9, 109.4, 110.3, 112.6, 113.0], "iao_charge": 1.71}], "new_bonds_angstrom": {"O181–Ge232": 1.71, "O195–Ge232": 1.73, "O213–Ge232": 1.72, "O221–Ge232": 1.73}, "largest_move_of_a_host_atom_angstrom": {"within 5 Å": 0.17, "beyond": 0.07}, "included_correction_for_periodic_images_eV": 0.0, "near_atoms_angstrom": {"Ge232": [0.0, 0.0, 0.0], "O181": [0.09, 1.32, -1.07], "O213": [-1.26, -0.96, -0.66], "O221": [-0.31, 0.48, 1.63], "O195": [1.5, -0.85, -0.07], "Si151": [1.91, -2.19, -0.9], "Si1": [0.62, 0.5, 3.02], "Si149": [-2.25, -1.02, -1.94], "Si134": [0.0, 2.62, -1.98], "O211": [0.61, -3.14, -1.04], "O216": [-0.12, -3.12, 1.55], "O214": [-2.6, 0.44, -2.53], "O162": [2.47, -1.76, -2.34], "Si152": [-0.24, -3.87, 0.11], "O231": [-3.37, -1.54, 1.44], "O201": [-1.6, -1.92, -3.11], "O187": [0.21, 3.87, -1.0]}}, "change of HSE06's formation energy in a cell of twice the area, eV": 0.0, "higher_forms_without_the_electronic_search": {"HSE06": [{"eV_higher": 0.04, "net_spin_moment_mu_B": 0, "new_bonds_angstrom": {"Si1–Ge232": 2.47, "Si23–O221": 1.65, "O181–Ge232": 1.74, "O195–Ge232": 1.76, "O213–Ge232": 1.77}, "broken_bonds_angstrom": {"Si1–Si23": 3.19}}]}}], "to_add_to_HSE06's_formation_energies_eV": {"with Si from amorphous SiO₂ that is in equilibrium with the element O": -8.58}, "charges_tried_and_not_held": {"HSE06": {"−1": "an electron lay in the stack's own empty states, wholly or in part"}, "r²SCAN": {"−1": "an electron lay in the stack's own empty states, wholly or in part", "−2": "an electron lay in the stack's own empty states, wholly or in part"}}, "agreement_of_the_functionals": {"formation_energies_of_one_sign": "1 of 1"}, "run_times": ["r²SCAN relaxation in our DFT code (231 atoms): 51 s on 16 vCPUs (AMD EPYC).", "search of the defect's forms with the learned potential PET-MAD, 2 runs (231 atoms): 154 to 300 s each on 16 vCPUs (AMD EPYC, Intel Xeon).", "r²SCAN single point with a search for lower states in our DFT code (231 atoms): 155 s on 16 vCPUs (AMD EPYC).", "r²SCAN rough single points on the proposed forms in our DFT code, 4 runs (231 atoms): 30 to 112 s each on 16 vCPUs (AMD EPYC 9755, Intel Xeon 6975P-C).", "r²SCAN relaxation in our DFT code, 7 runs (231 atoms): 12 to 23 s each on one H100.", "relaxations with a learned potential, and not DFT, 2 runs (231 atoms): 7 to 8 s each on one shared H100.", "r²SCAN single point with a search for lower states in our DFT code (231 atoms): 12 s on one H100.", "HSE06 relaxation in our DFT code (231 atoms): 279 s on 16 vCPUs (AMD EPYC).", "HSE06 single point with a search for lower states in our DFT code (231 atoms): 31 s on one H200.", "HSE06 relaxation in our DFT code, 4 runs (231 to 462 atoms): 16 to 49 s each on one H100.", "HSE06 single point with a search for lower states in our DFT code (231 atoms): 34 s on one H100.", "HISS single point with a search for lower states in our DFT code (231 atoms): 50 s on one H100.", "HISS single point with a search for lower states in our DFT code (231 atoms): 48 s on one H200.", "TASK single point with a search for lower states in our DFT code (231 atoms): 18 s on one H100.", "TASK single point with a search for lower states in our DFT code (231 atoms): 124 s on 16 vCPUs (AMD EPYC).", "HSE06 relaxation in our DFT code (462 atoms): 39 s on one H200."]}